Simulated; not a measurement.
{"material": "Si₀.₅₆₂₅Ge₀.₄₃₇₅/Si₀.₉₆₈₇₅Ge₀.₀₃₁₂₅ on Si₀.₇₅Ge₀.₂₅(001)", "family": "junctions of silicon, germanium and tin", "design": {"substrate": "Si0.75Ge0.25", "face": "001", "first": "Si0.5625Ge0.4375", "second": "Si0.96875Ge0.03125"}, "junction": "Si₀.₅₆₂₅Ge₀.₄₃₇₅/Si₀.₉₆₈₇₅Ge₀.₀₃₁₂₅ on Si₀.₇₅Ge₀.₂₅(001)", "substrate": "Si0.75Ge0.25", "face": "001", "method": "VASP. Each layer is strained to the substrate's lattice and relaxed in r²SCAN+rVV10. Its band edges are HSE06's, plus the shift that spin–orbit coupling gives the valence edge in r²SCAN. A superlattice of the two, relaxed in r²SCAN, lines them up. An alloy's conduction edge is the centre of its lowest unfolded valley. Its valence edge comes from the centre of its cell's three top levels, split again by the standard three-band formula, with its parents' calculated splitting under this strain and the cell's own strength of spin–orbit coupling.", "check_against_measurements": {"summary": "Against 19 measured junctions on (001), the barrier for holes missed by 0.10 eV on average, which passed narrowly. Most were measured by only one laboratory each, 17 have pure silicon as one side, and only three differ in tin, by up to 10%. The four barriers for electrons all join silicon to alloys with at most 35% germanium, so those in germanium-rich or tin alloys are unchecked, as are junctions of germanium with its tin alloys, the (110) face and the gaps.", "properties": {"barrier for holes": {"bar": "met", "least_change_taken_as_resolved": "0.2 eV"}, "barrier for electrons": {"bar": "missed, with only four measured junctions against the six needed, though those were 0.05 eV off on average", "least_change_taken_as_resolved": "0.2 eV"}}}, "limits": "The atoms are at rest and the interfaces abrupt. Each layer is taken as coherent and uniform, whether or not it could be grown so. This method's gaps are mostly too small, by up to about 0.3 eV in cubic III–V compounds, 0.5 in cubic II–VI ones and 0.9 in ZnO, so it can close a narrow gap that is really open. Against the centre of the top levels in cells of 256 atoms, in r²SCAN without spin–orbit coupling, an alloy's valence edge was mostly within 0.04 eV, but up to 0.12 too low in alloys of very unlike anions, whose highest, partly localised level lay up to 0.18 above it. The small cell also mixes the valleys, so the conduction edge can lie 0.3 eV above the cell's lowest level, and is then uncertain by about 0.1.", "definition": "A barrier is the step in energy that a carrier meets in passing from the first layer into the second, as the mean of the superlattice's two interfaces. For electrons it is the second layer's conduction edge less the first's, and for holes the first layer's valence edge less the second's.", "barriers_eV": {"HSE06": {"electrons": -0.286, "holes": 0.271}, "HSE06 with spin–orbit coupling": {"electrons": -0.286, "holes": 0.321}}, "alignment_as_calculated": "of type II, with electrons in the second layer and holes in the first, whose edges lie 0.65 eV apart", "first_layer": {"material": "Si0.5625Ge0.4375", "cell": "one special quasirandom structure of 32 atoms", "unstrained_a_by_Vegards_law_A": 5.527, "mean_strain_in_plane_percent": -0.74, "strain_along_growth_axis_percent": 0.35, "mean_tensile_stress_in_plane_GPa": -1.0, "mean_bond_lengths_A": {"Ge–Ge": 2.43, "Si–Ge": 2.389, "Si–Si": 2.351}, "band_gap_eV": {"HSE06": 0.99, "HSE06 with spin–orbit coupling": 0.936}, "HSE06_valleys_above_conduction_edge_eV": {"Δ": [0.0, 0.0, 0.08], "X": [0.13, 0.13, 0.19], "L": [0.58, 0.58, 0.59, 0.57], "Γ": [1.77]}, "splitting_of_top_two_valence_bands_from_its_parents_under_this_strain_eV": 0.054, "small_cells_own_highest_level_above_the_valence_edge_eV": 0.007, "structure_before_relaxing": {"cell_A": [[7.758, 0.0, 0.0], [0.0, 7.758, 0.0], [0.0, 0.0, 11.132]], "symbols": ["Si", "Si", "Ge", "Si", "Si", "Si", "Ge", "Si", "Ge", "Si", "Si", "Si", "Ge", "Ge", "Si", "Ge", "Si", "Si", "Si", "Si", "Si", "Ge", "Si", "Ge", "Ge", "Ge", "Si", "Ge", "Ge", "Ge", "Si", "Ge"], "positions_A": [[0.0, 0.0, 0.696], [1.94, 0.0, 2.087], [1.94, 1.94, 3.479], [0.0, 1.94, 4.87], [0.0, 0.0, 6.262], [1.94, 0.0, 7.653], [1.94, 1.94, 9.044], [0.0, 1.94, 10.436], [0.0, 3.879, 0.696], [1.94, 3.879, 2.087], [1.94, 5.819, 3.479], [0.0, 5.819, 4.87], [0.0, 3.879, 6.262], [1.94, 3.879, 7.653], [1.94, 5.819, 9.044], [0.0, 5.819, 10.436], [3.879, 0.0, 0.696], [5.819, 0.0, 2.087], [5.819, 1.94, 3.479], [3.879, 1.94, 4.87], [3.879, 0.0, 6.262], [5.819, 0.0, 7.653], [5.819, 1.94, 9.044], [3.879, 1.94, 10.436], [3.879, 3.879, 0.696], [5.819, 3.879, 2.087], [5.819, 5.819, 3.479], [3.879, 5.819, 4.87], [3.879, 3.879, 6.262], [5.819, 3.879, 7.653], [5.819, 5.819, 9.044], [3.879, 5.819, 10.436]]}, "structure_after_relaxing": {"cell_A": [[7.758, 0.0, 0.0], [0.0, 7.758, 0.0], [0.0, 0.0, 11.093]], "symbols": ["Si", "Si", "Ge", "Si", "Si", "Si", "Ge", "Si", "Ge", "Si", "Si", "Si", "Ge", "Ge", "Si", "Ge", "Si", "Si", "Si", "Si", "Si", "Ge", "Si", "Ge", "Ge", "Ge", "Si", "Ge", "Ge", "Ge", "Si", "Ge"], "positions_A": [[-0.007, 0.02, 0.717], [1.932, -0.016, 2.057], [1.94, 1.925, 3.466], [-0.016, 1.902, 4.849], [0.021, -0.007, 6.215], [1.933, -0.017, 7.583], [1.91, 1.894, 9.014], [-0.018, 1.903, 10.417], [0.021, 3.858, 0.691], [1.93, 3.896, 2.109], [1.911, 5.834, 3.439], [0.003, 5.856, 4.822], [-0.008, 3.886, 6.186], [1.932, 3.897, 7.637], [1.939, 5.863, 8.986], [0.003, 5.858, 10.386], [3.885, -0.008, 0.744], [5.826, 0.002, 2.085], [5.82, 1.894, 3.495], [3.896, 1.902, 4.85], [3.859, 0.02, 6.241], [5.826, 0.003, 7.61], [5.847, 1.922, 9.04], [3.898, 1.902, 10.418], [3.858, 3.888, 0.72], [5.827, 3.876, 2.142], [5.847, 5.862, 3.467], [3.876, 5.857, 4.821], [3.888, 3.857, 6.215], [5.828, 3.875, 7.667], [5.819, 5.835, 9.012], [3.876, 5.858, 10.387]]}}, "second_layer": {"material": "Si0.96875Ge0.03125", "cell": "one special quasirandom structure of 32 atoms", "unstrained_a_by_Vegards_law_A": 5.439, "mean_strain_in_plane_percent": 0.86, "strain_along_growth_axis_percent": -0.73, "mean_tensile_stress_in_plane_GPa": 1.6, "mean_bond_lengths_A": {"Si–Ge": 2.394, "Si–Si": 2.361}, "band_gap_eV": {"HSE06": 0.975, "HSE06 with spin–orbit coupling": 0.97}, "HSE06_valleys_above_conduction_edge_eV": {"Δ": [0.15, 0.15, 0.0], "X": [0.27, 0.27, 0.14], "L": [1.08, 1.08, 1.08, 1.08], "Γ": [2.21]}, "splitting_of_top_two_valence_bands_from_its_parents_under_this_strain_eV": 0.095, "small_cells_own_highest_level_above_the_valence_edge_eV": 0.004, "structure_before_relaxing": {"cell_A": [[7.758, 0.0, 0.0], [0.0, 7.758, 0.0], [0.0, 0.0, 10.79]], "symbols": ["Si", "Si", "Si", "Si", "Si", "Si", "Si", "Si", "Si", "Si", "Si", "Si", "Si", "Si", "Si", "Si", "Si", "Si", "Si", "Si", "Si", "Si", "Si", "Si", "Si", "Si", "Si", "Si", "Si", "Ge", "Si", "Si"], "positions_A": [[0.0, 0.0, 0.674], [1.94, 0.0, 2.023], [1.94, 1.94, 3.372], [0.0, 1.94, 4.721], [0.0, 0.0, 6.07], [1.94, 0.0, 7.418], [1.94, 1.94, 8.767], [0.0, 1.94, 10.116], [0.0, 3.879, 0.674], [1.94, 3.879, 2.023], [1.94, 5.819, 3.372], [0.0, 5.819, 4.721], [0.0, 3.879, 6.07], [1.94, 3.879, 7.418], [1.94, 5.819, 8.767], [0.0, 5.819, 10.116], [3.879, 0.0, 0.674], [5.819, 0.0, 2.023], [5.819, 1.94, 3.372], [3.879, 1.94, 4.721], [3.879, 0.0, 6.07], [5.819, 0.0, 7.418], [5.819, 1.94, 8.767], [3.879, 1.94, 10.116], [3.879, 3.879, 0.674], [5.819, 3.879, 2.023], [5.819, 5.819, 3.372], [3.879, 5.819, 4.721], [3.879, 3.879, 6.07], [5.819, 3.879, 7.418], [5.819, 5.819, 8.767], [3.879, 5.819, 10.116]]}, "structure_after_relaxing": {"cell_A": [[7.758, 0.0, 0.0], [0.0, 7.758, 0.0], [0.0, 0.0, 10.799]], "symbols": ["Si", "Si", "Si", "Si", "Si", "Si", "Si", "Si", "Si", "Si", "Si", "Si", "Si", "Si", "Si", "Si", "Si", "Si", "Si", "Si", "Si", "Si", "Si", "Si", "Si", "Si", "Si", "Si", "Si", "Ge", "Si", "Si"], "positions_A": [[0.003, 0.0, 0.68], [1.94, 0.0, 2.025], [1.94, 1.936, 3.369], [0.004, 1.936, 4.72], [0.001, -0.0, 6.075], [1.94, 0.0, 7.424], [1.94, 1.939, 8.773], [0.003, 1.936, 10.129], [-0.0, 3.879, 0.674], [1.94, 3.879, 2.024], [1.94, 5.822, 3.369], [0.004, 5.822, 4.72], [0.024, 3.879, 6.055], [1.94, 3.879, 7.423], [1.94, 5.819, 8.773], [0.003, 5.823, 10.129], [3.876, 0.0, 0.68], [5.819, 0.0, 2.026], [5.819, 1.94, 3.375], [3.875, 1.936, 4.72], [3.879, -0.0, 6.075], [5.819, -0.0, 7.425], [5.819, 1.916, 8.794], [3.876, 1.936, 10.129], [3.879, 3.879, 0.674], [5.819, 3.879, 2.025], [5.819, 5.818, 3.375], [3.875, 5.822, 4.72], [3.855, 3.879, 6.055], [5.819, 3.879, 7.424], [5.819, 5.843, 8.794], [3.876, 5.823, 10.129]]}}, "superlattice_before_relaxing": {"cell_A": [[7.758, 0.0, 0.0], [0.0, 7.758, 0.0], [0.0, 0.0, 32.838]], "symbols": ["Si", "Si", "Ge", "Si", "Si", "Si", "Ge", "Si", "Ge", "Si", "Si", "Si", "Ge", "Ge", "Si", "Ge", "Si", "Si", "Si", "Si", "Si", "Ge", "Si", "Ge", "Ge", "Ge", "Si", "Ge", "Ge", "Ge", "Si", "Ge", "Si", "Si", "Ge", "Si", "Ge", "Si", "Si", "Si", "Si", "Si", "Si", "Si", "Ge", "Ge", "Si", "Ge", "Si", "Si", "Si", "Si", "Si", "Si", "Si", "Si", "Si", "Si", "Si", "Si", "Si", "Si", "Si", "Si", "Si", "Si", "Si", "Si", "Si", "Si", "Si", "Si", "Si", "Si", "Si", "Si", "Si", "Ge", "Si", "Si", "Si", "Si", "Si", "Si", "Si", "Si", "Si", "Si", "Si", "Si", "Si", "Si", "Si", "Si", "Si", "Si"], "positions_A": [[7.751, 0.02, 0.717], [1.932, 7.742, 2.057], [1.94, 1.925, 3.466], [7.743, 1.902, 4.849], [0.021, 7.751, 6.215], [1.933, 7.741, 7.583], [1.91, 1.894, 9.014], [7.741, 1.903, 10.417], [0.021, 3.858, 0.691], [1.93, 3.896, 2.109], [1.911, 5.834, 3.439], [0.003, 5.856, 4.822], [7.75, 3.886, 6.186], [1.932, 3.897, 7.637], [1.939, 5.863, 8.986], [0.003, 5.858, 10.386], [3.885, 7.751, 0.744], [5.826, 0.002, 2.085], [5.82, 1.894, 3.495], [3.896, 1.902, 4.85], [3.859, 0.02, 6.241], [5.826, 0.003, 7.61], [5.847, 1.922, 9.04], [3.898, 1.902, 10.418], [3.858, 3.888, 0.72], [5.827, 3.876, 2.142], [5.847, 5.862, 3.467], [3.876, 5.857, 4.821], [3.888, 3.857, 6.215], [5.828, 3.875, 7.667], [5.819, 5.835, 9.012], [3.876, 5.858, 10.387], [7.751, 0.02, 11.81], [1.932, 7.742, 13.15], [1.94, 1.925, 14.559], [7.743, 1.902, 15.942], [0.021, 3.858, 11.784], [1.93, 3.896, 13.202], [1.911, 5.834, 14.532], [0.003, 5.856, 15.915], [3.885, 7.751, 11.837], [5.826, 0.002, 13.177], [5.82, 1.894, 14.587], [3.896, 1.902, 15.943], [3.858, 3.888, 11.812], [5.827, 3.876, 13.235], [5.847, 5.862, 14.56], [3.876, 5.857, 15.914], [0.003, 0.0, 17.32], [1.94, 0.0, 18.664], [1.94, 1.936, 20.009], [0.004, 1.936, 21.359], [0.001, 0.0, 22.715], [1.94, 0.0, 24.064], [1.94, 1.939, 25.413], [0.003, 1.936, 26.768], [7.758, 3.879, 17.314], [1.94, 3.879, 18.663], [1.94, 5.822, 20.009], [0.004, 5.822, 21.359], [0.024, 3.879, 22.694], [1.94, 3.879, 24.063], [1.94, 5.819, 25.413], [0.003, 5.823, 26.768], [3.876, 0.0, 17.32], [5.819, 0.0, 18.665], [5.819, 1.94, 20.014], [3.875, 1.936, 21.359], [3.879, 0.0, 22.715], [5.819, 7.758, 24.064], [5.819, 1.916, 25.433], [3.876, 1.936, 26.768], [3.879, 3.879, 17.314], [5.819, 3.879, 18.664], [5.819, 5.818, 20.014], [3.875, 5.822, 21.359], [3.855, 3.879, 22.694], [5.819, 3.879, 24.064], [5.819, 5.843, 25.433], [3.876, 5.823, 26.768], [0.003, 0.0, 28.118], [1.94, 0.0, 29.463], [1.94, 1.936, 30.808], [0.004, 1.936, 32.158], [7.758, 3.879, 28.113], [1.94, 3.879, 29.462], [1.94, 5.822, 30.808], [0.004, 5.822, 32.158], [3.876, 0.0, 28.118], [5.819, 0.0, 29.464], [5.819, 1.94, 30.813], [3.875, 1.936, 32.158], [3.879, 3.879, 28.113], [5.819, 3.879, 29.463], [5.819, 5.818, 30.813], [3.875, 5.822, 32.158]]}, "superlattice_after_relaxing": {"cell_A": [[7.758, 0.0, 0.0], [0.0, 7.758, 0.0], [0.0, 0.0, 32.838]], "symbols": ["Si", "Si", "Ge", "Si", "Si", "Si", "Ge", "Si", "Ge", "Si", "Si", "Si", "Ge", "Ge", "Si", "Ge", "Si", "Si", "Si", "Si", "Si", "Ge", "Si", "Ge", "Ge", "Ge", "Si", "Ge", "Ge", "Ge", "Si", "Ge", "Si", "Si", "Ge", "Si", "Ge", "Si", "Si", "Si", "Si", "Si", "Si", "Si", "Ge", "Ge", "Si", "Ge", "Si", "Si", "Si", "Si", "Si", "Si", "Si", "Si", "Si", "Si", "Si", "Si", "Si", "Si", "Si", "Si", "Si", "Si", "Si", "Si", "Si", "Si", "Si", "Si", "Si", "Si", "Si", "Si", "Si", "Ge", "Si", "Si", "Si", "Si", "Si", "Si", "Si", "Si", "Si", "Si", "Si", "Si", "Si", "Si", "Si", "Si", "Si", "Si"], "positions_A": [[7.755, 0.001, 0.698], [1.936, 7.737, 2.043], [1.939, 1.922, 3.453], [7.743, 1.9, 4.84], [0.02, 7.75, 6.208], [1.932, 7.74, 7.579], [1.908, 1.89, 9.016], [7.74, 1.899, 10.424], [0.019, 3.877, 0.694], [1.935, 3.9, 2.104], [1.916, 5.836, 3.433], [0.002, 5.858, 4.809], [7.749, 3.886, 6.179], [1.931, 3.897, 7.636], [1.939, 5.865, 8.987], [0.003, 5.863, 10.393], [3.883, 7.755, 0.706], [5.823, 0.005, 2.064], [5.82, 1.889, 3.486], [3.895, 1.899, 4.842], [3.859, 0.021, 6.238], [5.826, 0.004, 7.608], [5.847, 1.92, 9.044], [3.897, 1.899, 10.425], [3.861, 3.883, 0.703], [5.823, 3.872, 2.14], [5.842, 5.866, 3.454], [3.877, 5.859, 4.818], [3.889, 3.855, 6.21], [5.828, 3.875, 7.668], [5.819, 5.838, 9.016], [3.875, 5.863, 10.394], [7.751, 0.021, 11.828], [1.931, 7.743, 13.173], [1.939, 1.933, 14.576], [7.737, 1.932, 15.959], [0.022, 3.859, 11.785], [1.928, 3.897, 13.207], [1.908, 5.828, 14.545], [0.004, 5.828, 15.939], [3.885, 7.751, 11.855], [5.826, 0.001, 13.203], [5.819, 1.909, 14.596], [3.901, 1.932, 15.959], [3.854, 3.889, 11.816], [5.827, 3.878, 13.231], [5.849, 5.85, 14.576], [3.874, 5.827, 15.929], [-0.0, -0.002, 17.305], [1.936, 0.004, 18.653], [1.935, 1.937, 20.002], [0.004, 1.937, 21.358], [0.002, -0.001, 22.712], [1.94, -0.0, 24.063], [1.94, 1.94, 25.412], [0.005, 1.938, 26.771], [7.754, 3.882, 17.29], [1.936, 3.875, 18.646], [1.94, 5.821, 19.994], [0.006, 5.822, 21.352], [0.025, 3.881, 22.692], [1.94, 3.879, 24.06], [1.94, 5.818, 25.413], [0.004, 5.821, 26.772], [3.88, 0.019, 17.323], [5.822, -0.002, 18.662], [5.824, 1.941, 20.008], [3.876, 1.937, 21.35], [3.878, 0.0, 22.709], [5.819, 7.758, 24.063], [5.819, 1.917, 25.433], [3.875, 1.938, 26.77], [3.883, 3.861, 17.309], [5.822, 3.882, 18.656], [5.819, 5.818, 20.011], [3.873, 5.821, 21.352], [3.855, 3.879, 22.689], [5.819, 3.88, 24.061], [5.819, 5.842, 25.434], [3.876, 5.82, 26.771], [0.005, 0.001, 28.119], [1.941, -0.001, 29.465], [1.942, 1.93, 30.818], [0.003, 1.913, 32.161], [7.759, 3.878, 28.123], [1.941, 3.88, 29.477], [1.94, 5.828, 30.822], [-0.003, 5.844, 32.163], [3.875, -0.0, 28.117], [5.818, 0.001, 29.46], [5.817, 1.933, 30.822], [3.876, 1.914, 32.172], [3.879, 3.879, 28.121], [5.818, 3.877, 29.474], [5.819, 5.825, 30.814], [3.883, 5.845, 32.164]]}, "run_times": ["r²SCAN+rVV10 relaxation of a strained layer in VASP, 2 runs (32 atoms): 462 to 563 s each on 16 vCPUs (AMD EPYC).", "r²SCAN and HSE06 levels of a strained layer in VASP, 2 runs (32 atoms): 408 to 1,157 s each on 16 vCPUs (AMD EPYC).", "r²SCAN levels of a strained layer, without and with spin–orbit coupling, in VASP, 2 runs (32 atoms): 216 to 377 s each on 16 vCPUs (AMD EPYC, Intel Xeon).", "r²SCAN relaxation of the superlattice in VASP (96 atoms): 440 s on 60 vCPUs (AMD EPYC)."]}